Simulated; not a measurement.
{"formula": "MnGa2Se4", "space_group": "I-4", "property": "surface energy and band edges", "of": {"face": "(1 0 3)", "terminations": ["Se, with Mn at 0.41 Å, Se at 0.86 Å and Ga at 1.18 Å beneath it as cut", "Se, with Ga at 0.47 Å, Se at 0.98 Å and Ga at 1.23 Å beneath it as cut"]}, "method": {"name": "r²SCAN on a slab", "program": "dft"}, "notes": ["The cut breaks 5.2 Ga–Se (2.42 Å) and 1.7 Mn–Se (2.54 Å) bonds per nm², for the two new faces together.", "The slab's two sides differ, so its energy and stress are their means, and any pair of numbers is in the order of the terminations.", "The slab is bare and stoichiometric. A learned potential (PET-OMat) chose its cut.", "The remaining notes are on the crystal's structure and ground state.", "r²SCAN can choose the wrong magnetic order, or give one to a crystal that really has none."], "caution": "Some of these results are doubtful; see the notes after them.", "structure": {"cell": {"a": 5.699, "c": 10.851}, "sites": [["Mn", "2a", 0, 0, 0], ["Ga", "2b", 0, 0, 0.5], ["Ga", "2c", 0, 0.5, 0.25], ["Se", "8g", 0.2345, 0.2468, 0.6335]], "relaxed_in": "r²SCAN", "starting_structure": "a measured one from the Crystallography Open Database", "slab": {"atoms": 42, "thickness_A": 18.3, "surface_cell": {"a": 5.7, "b": 10.52, "gamma": 105.7}}}, "values": {"mean_surface_energy_J_per_m2": null, "ionisation_energy_eV": null, "electron_affinity_eV": null}, "ground_state": {"method": "r²SCAN", "program": "dft", "energy_above_hull_meV_per_atom": 0, "magnetic_order": "antiferromagnetic"}, "notes_on_the_results": {"notes": ["As cut, the slab has an electric field inside, from a polar cut or from charge that passes between its sides, and it wasn't relaxed. Another termination of this face needn't have one. Such a field tilts a slab's levels, and makes its energy depend on its thickness. So its figures are unreliable, and none is given as a value.", "The remaining notes are on the crystal's structure and ground state.", "Without a U, the gap in r²SCAN of a compound with moments on an open d shell can be several times too narrow."], "on_the_method": {"known_error": "None applies, since it gives no value."}}, "run_times": {"this_property": ["The learned potential PET-OMat, first guess at the structure, which DFT may not use (14 atoms): 7 s on 4 vCPUs (Intel Xeon).", "The learned potential PET-OMat, screening and relaxations of candidate slabs, 5 runs (at most 96 atoms): from 73 s (1 face) to 3.9 min (13 faces) on 16 vCPUs, summing to 9.2 min.", "r²SCAN single point, 24 runs (spin-polarised): from 17 s (14 atoms, 32 k-points) to 12 min (70 atoms, 40 k-points, cell with vacuum) on 16 vCPUs (AMD EPYC), summing to 78 min.", "r²SCAN relaxation in a fixed cell, 4 runs (4 k-points, spin-polarised, cell with vacuum): from 69 s (56 atoms, 5 steps) to 12 min (84 atoms, 9 steps) on 16 vCPUs, summing to 18 min.", "r²SCAN single point with band energies, 2 runs (84 atoms, bands at 14 k-points, spin-polarised, cell with vacuum): 6.8 min (4 k-points) and 11 min (9 k-points) on 16 vCPUs (AMD EPYC).", "r²SCAN single point with band energies (14 atoms, 24 k-points, bands at 1 k-point, spin-polarised): 31 s on 4 vCPUs (AMD EPYC).", "HSE06 single point with band energies (14 atoms, 24 k-points, bands at 6 k-points, spin-polarised): 2.3 min on 16 vCPUs (AMD EPYC).", "HSE06 single point, 2 runs (56 atoms, spin-polarised, cell with vacuum): 83 min (2 k-points) and 4.6 h (4 k-points) on 32 vCPUs (Intel Xeon).", "Together these used 225 vCPU-hours.", "These runs were for 7 cuts of its faces together."]}}